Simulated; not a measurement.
{"material": "A free film of wurtzite (P6₃mc) GaN with (0001) faces, 6 layers of cations thick, in a 2×2 cell, at its crystal's own lattice, with 3 × (F⁻ added on the polarisation's positive face and H⁺ added on its negative one) in the cell", "series": ["A free film of a compound in the phase wurtzite (P6₃mc) with (0001) faces, 6 layers of cations thick, in a 2×2 cell, at its crystal's own lattice, with 3 × (F⁻ added on the polarisation's positive face and H⁺ added on its negative one) in the cell. What changes is the compound.", "A free film of wurtzite (P6₃mc) GaN with (0001) faces, 6 layers of cations thick, in a 2×2 cell, at its crystal's own lattice. What changes is what cancels the polarisation's bound charge.", "A free film of wurtzite (P6₃mc) GaN with (0001) faces, in a 2×2 cell, at its crystal's own lattice, with 3 × (F⁻ added on the polarisation's positive face and H⁺ added on its negative one) in the cell. What changes is the thickness.", "A free film of wurtzite (P6₃mc) GaN with (0001) faces, 6 layers of cations thick, in a 2×2 cell, at its crystal's own lattice, with n × (F⁻ added on the polarisation's positive face and H⁺ added on its negative one) in the cell. What changes is the number n."], "method": "Plane-wave PAW DFT in VASP 6.6.1, with static nuclei and a 600 eV cutoff, on a neutral periodic film of Ga24N24F3H3 with 14 Å of vacuum and a dipole correction. It was cut from the crystal's r²SCAN+rVV10 structure (indexed on a cell of 3.185, 3.185 and 5.188 Å at 90.0°, 90.0° and 120.0°), with a face of 6.369 × 6.369 Å at 60.0°. Energies are on a 3×3 k-mesh. Levels are on a 3×3 one with Γ, which can miss a band's edge, and so are HSE06's energies, as differences from r²SCAN+rVV10's. One-shot HSE06 is HSE06's energy and levels on r²SCAN+rVV10's orbitals, without self-consistency. There is no vibrational energy, substrate or electrode. The learned potential PET-MAD, with an electrostatic term of ours, relaxed 858 arrangements of a face on 1 cut of the crystal, with the inside held, and then 25 whole films. It also relaxed 5 starts made from the forms that like films take at another thickness or strain, in a smaller cell or in a like compound. With steps from PET-MAD, r²SCAN+rVV10 relaxed 2 structures, and this is the lowest that keeps the phase. The others ended +0.00 eV from it. No larger cell was searched, and no other phase unless this film or a like one fell into it. Its cations were cut only as they can be in the face's smallest cell. Every atom was free, with no symmetry. The other functionals' values are single points on that structure and on its crystal's. By our own marks, a film keeps its phase if at most a twentieth of its middle layers' bonds break, as few are new, and as vectors they lie within 0.28 Å of the crystal's on average. A bond that moves by over 1.2 Å counts as broken.", "known_errors": ["We have no measured energy for this sort of ending.", "The crystals' ionisation energies in HSE06, one-shot or self-consistent, against 9 from photoemission on oxides and GaN: 7% off on average (our mark is 10%), and 3 are too large in size; the changes between them are 71% off (mark 50%), and 24 of 27 go the right way. This missed our marks.", "A search with twice the effort, from another seed, found a lower form, by over 0.02 J/m², in 3 of 34 films with an ending or moved ions that keep their phase. The largest gain was 0.09 J/m², or 8% of their mean surface energy.", "The records give the forms so found, but a film with no such start may have missed as much.", "With hydrogen on the faces, the levels depend on which of several nearly tied arrangements is lowest. In 33 of our first 94 watered films with several forms, those within 0.1 eV of each other differed by over 0.5 eV in the vacuum's step, and by up to 1.9 eV, or 30% of an ionisation energy.", "In PBEsol, Quantum ESPRESSO's energies for each area differ from VASP's by 1.1% on average, in 82 of our bare films.", "On average over the 22 of our bare GaN films that had both, one-shot HSE06 differs from self-consistent HSE06 by 0.2% in the energy for each area, +0.15 eV (+2.4%) in the ionisation energy and -0.00 eV (-0.1%) in the gap."], "thickness_at_the_crystal's_density_nm": 1.56, "r²SCAN+rVV10_phase": "Of the 48 bonds that its middle has as cut, it has broken 0, and it has made 0 new. As vectors they lie 0.02 Å from the crystal's. The coordination there is 4.0. So it keeps its phase.", "energies": {"about": "The film's energy over that of its crystal and the gases, for the area of its two faces, so it's their mean. The cell takes up 3 HF, as free molecules at 0 K.", "surface_energy_J_per_m2": {"r²SCAN+rVV10": 0.253, "r²SCAN": 0.105, "PBEsol": 0.167, "LDA": 0.126, "one-shot HSE06": 0.17, "spread_as_percent_of_the_main_value": 58}, "the_compound's_usual_phase": "wurtzite (P6₃mc)", "the_film's_energy_over_that_phase's_crystal_and_the_gases_meV_per_cation": {"r²SCAN+rVV10": 46.2, "r²SCAN": 19.1, "PBEsol": 30.5, "LDA": 23.0, "one-shot HSE06": 31.1}, "energy_of_the_change_from_the_bare_film_eV": {"for": "each pair of charges", "r²SCAN+rVV10": -4.756, "r²SCAN": -4.666, "PBEsol": -4.265, "LDA": -4.527, "methods_agree_on_the_sign": "yes"}}, "r²SCAN+rVV10_stress": {"about": "The film's stress beyond its crystal's, as the mean of its two faces. It's positive where a face would shrink, and x is along the cell's first axis.", "surface_stress_N_per_m": {"xx": 1.13, "yy": 1.16, "xy": -0.01}}, "r²SCAN+rVV10_polarisation": {"the_crystal's_bound_charge_by_formal_charges": "2.96 e on each face of the cell (135 μC/cm²), positive on the top", "opposite_charge_of_the_moved_ions_e": 3, "cations'_mean_shift_against_the_anions_along_x_y_and_the_normal_A": {"in_the_crystal": [0.0, 0.0, 0.64], "in_the_film's_middle": [0.0, 0.0, 0.648]}, "about_that_shift": "The film's is the crystal's, plus the mean change in each middle cation's offset from the centre of the 5 anions that are its nearest in the unstrained crystal.", "that_shift_in_the_middle_along_the_crystal's_as_percent_of_it": 101}, "levels_eV": {"the_top's_vacuum_over_the_bottom's": {"r²SCAN+rVV10": 3.37, "r²SCAN": 3.39, "PBEsol": 3.38, "LDA": 3.45}, "about_the_edges": "Against the vacuum beside each face. The film's own edges are its last filled and first empty levels, wherever in the film they lie. The crystal's edges are those of the bulk, placed by the mean potential at the middle layers' cations, so they leave out surface states and confinement.", "the_film's_own_edges": {"r²SCAN+rVV10": {"top": {"ionisation_energy": 7.6, "electron_affinity": 5.28}, "bottom": {"ionisation_energy": 4.23, "electron_affinity": 1.92}, "gap": 2.32}, "one-shot HSE06": {"top": {"ionisation_energy": 8.15, "electron_affinity": 4.98}, "bottom": {"ionisation_energy": 4.79, "electron_affinity": 1.62}, "gap": 3.17}}, "the_crystal's_edges": {"r²SCAN+rVV10": {"top": {"ionisation_energy": 7.64, "electron_affinity": 5.35}, "bottom": {"ionisation_energy": 4.27, "electron_affinity": 1.99}, "gap": 2.28}, "one-shot HSE06": {"top": {"ionisation_energy": 8.19, "electron_affinity": 5.03}, "bottom": {"ionisation_energy": 4.82, "electron_affinity": 1.66}, "gap": 3.16}}}, "r²SCAN+rVV10_structure": {"about": "Coordinations are Hoppe's effective ones, with their weighted bond lengths. An anion's charge is Bader's, with its hydrogens'. A face's anions are those down to 1.2 Å under its outer layer of cations.", "space_group_within_0.05_A": "P3", "its_cut_leaves_two_like_faces": false, "the_crystal": {"coordination": 4.0, "bond_A": 1.949, "bader_charge_e": 1.62, "anions": ["8 N on 4 cations at 1.95 Å, -1.62 e"]}, "layers_of_cations_from_the_top": {"coordination": [4.2, 4.0, 4.0, 4.0, 4.0, 4.0], "bond_A": [1.981, 1.95, 1.948, 1.948, 1.949, 1.937], "bader_charge_e": [1.76, 1.62, 1.62, 1.62, 1.62, 1.63]}, "spacings_between_them_A": [2.591, 2.593, 2.592, 2.593, 2.6], "their_changes_from_the_crystal's_percent": [-0.1, -0.1, -0.1, 0.0, 0.2], "each_face's_anions_and_any_foreign_ones_inside": {"top": ["3 F on 2 cations at 2.09 Å, -0.77 e", "4 N on 4 cations at 1.95 Å, -1.58 e"], "bottom": ["1 N on 3 cations at 1.88 Å, -1.60 e", "3 NH on 3 cations at 1.96 Å, -1.10 e"]}, "cell_A": [[6.369, 0.0, 0.0], [3.185, 5.516, 0.0], [0.0, 0.0, 29.9]], "fractional_positions": {"F": "0.0557 0.4482 0.7664; 0.9444 0.0019 0.7663; 0.4984 0.5570 0.7663", "Ga": "0.8324 0.3348 0.7267; 0.3045 0.3462 0.7196; 0.8437 0.8522 0.7196; 0.3501 0.8070 0.7196; 0.1663 0.1607 0.6355; 0.6733 0.6681 0.6355; 0.6588 0.1750 0.6355; 0.1661 0.6680 0.6324; 0.8328 0.3344 0.5485; 0.3352 0.8334 0.5479; 0.3317 0.3332 0.5479; 0.8315 0.8368 0.5479; 0.1662 0.6676 0.4615; 0.1654 0.1675 0.4613; 0.6670 0.6667 0.4613; 0.6661 0.1684 0.4613; 0.3336 0.3323 0.3748; 0.8311 0.8351 0.3748; 0.3338 0.8349 0.3748; 0.8328 0.3342 0.3741; 0.1661 0.6675 0.2888; 0.6730 0.6537 0.2873; 0.6730 0.1744 0.2873; 0.1522 0.1744 0.2873", "N": "0.1684 0.1470 0.7010; 0.6853 0.6706 0.7010; 0.6443 0.1873 0.7010; 0.1661 0.6686 0.6965; 0.8328 0.3345 0.6138; 0.3396 0.8302 0.6128; 0.3283 0.3324 0.6128; 0.8305 0.8413 0.6128; 0.1661 0.6678 0.5266; 0.6680 0.6669 0.5263; 0.1653 0.1668 0.5263; 0.6651 0.1696 0.5263; 0.8330 0.8345 0.4398; 0.3324 0.3344 0.4398; 0.3331 0.8338 0.4398; 0.8328 0.3342 0.4393; 0.1662 0.6674 0.3529; 0.6655 0.6689 0.3528; 0.6653 0.1668 0.3528; 0.1675 0.1667 0.3528; 0.8323 0.8344 0.2678; 0.3330 0.8344 0.2678; 0.3329 0.3337 0.2678; 0.8327 0.3342 0.2657", "H": "0.8359 0.8327 0.2336; 0.3312 0.8326 0.2336; 0.3311 0.3373 0.2336"}}, "run_times": ["a crystal's r²SCAN+rVV10 relaxation in VASP, with steps from PET-MAD (4 atoms): 391 s on 8 vCPUs (AMD EPYC).", "a search of the faces with the learned potential PET-MAD, 5 runs (12 to 54 atoms): 56 to 204 s each on 16 vCPUs (Intel Xeon).", "a film's r²SCAN+rVV10 relaxation in VASP, with steps from PET-MAD, 5 runs (54 atoms): 669 to 2,380 s each on 32 vCPUs (Intel Xeon).", "relaxations with the learned potential PET-MAD, 5 runs (12 to 54 atoms): 24 to 36 s each on 8 vCPUs (AMD EPYC, Intel Xeon).", "a film's single points in VASP, in r²SCAN+rVV10, r²SCAN, PBEsol and the LDA, with Bader's charges by critic2 (54 atoms): 1,181 s on 32 vCPUs (AMD EPYC).", "a film's one-shot HSE06 single point in VASP, after one in r²SCAN+rVV10 (54 atoms): 1,411 s on 16 vCPUs (AMD EPYC).", "a crystal's single points in VASP, in r²SCAN+rVV10, r²SCAN, PBEsol and the LDA, with Bader's charges by critic2 (16 atoms): 402 s on 16 vCPUs (AMD EPYC).", "a crystal's one-shot HSE06 single point in VASP, after one in r²SCAN+rVV10 (16 atoms): 633 s on 16 vCPUs (AMD EPYC).", "a crystal's single points in VASP, in r²SCAN+rVV10, r²SCAN, PBEsol and the LDA, with Bader's charges by critic2, 2 runs (4 atoms): 160 to 286 s each on 8 vCPUs (AMD EPYC).", "a crystal's one-shot HSE06 single point in VASP, after one in r²SCAN+rVV10 (4 atoms): 320 s on 8 vCPUs (AMD EPYC).", "a film's r²SCAN+rVV10 relaxation in VASP, with steps from PET-MAD, 3 runs (12 atoms): 466 to 2,249 s each on 8 vCPUs (AMD EPYC, Intel Xeon).", "a film's single points in VASP, in r²SCAN+rVV10, r²SCAN, PBEsol and the LDA, with Bader's charges by critic2 (12 atoms): 1,601 s on 8 vCPUs (AMD EPYC).", "a film's r²SCAN+rVV10 single point in VASP, as a triplet (12 atoms): 935 s on 8 vCPUs (AMD EPYC).", "a molecule's r²SCAN+rVV10 relaxation in VASP, and its single points in the other functionals (2 atoms): 496 s on 16 vCPUs (AMD EPYC)."]}